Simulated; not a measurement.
{"formula": "RbMgAlS3", "space_group": "Cmcm", "property": "refractive index and optical absorption", "method": {"name": "r²SCAN by independent particles, moved to HSE06's gap, without excitons, local fields, phonons or spin–orbit coupling", "program": "dft", "known_error": "In our tests on 54 crystals with direct gaps over 1.2 eV, it missed the refractive index measured below the gap by 3% on average, while Abbe numbers were about a quarter too high, and absorption near the edge was often only half the measured."}, "notes": ["Coordinates of k are in the reciprocal axes of the conventional cell.", "The remaining notes are on the crystal's structure and ground state.", "The gap in r²SCAN is typically 20 to 30% too narrow, by our tests."], "caution": "Some of these results are doubtful; see the notes after them.", "structure": {"cell": {"a": 3.772, "b": 14.958, "c": 10.322}, "sites": [["Rb", "4c", 0, 0.2576, 0.25], ["Mg", "4a", 0, 0, 0], ["Al", "4c", 0, 0.5363, 0.25], ["S", "4c", 0, 0.9446, 0.25], ["S", "8f", 0, 0.389, 0.5661]], "relaxed_in": "r²SCAN", "starting_structure": "a calculated one from the Alexandria database"}, "values": {"refractive_index_at_long_wavelengths": 1.99, "electronic_permittivity": 3.95, "refractive_index_at_589_nm": 2.04, "refractive_index_at_589_nm_by_polarisation": {"along a": 2.04, "along b": 2.01, "along c": 2.07}, "birefringence_at_long_wavelengths": 0.052, "birefringence_at_589_nm": 0.059, "abbe_number": 26, "onset_of_direct_absorption_at_1_per_μm_eV": 4.76, "onset_above_band_gap_eV": 0.7, "onset_of_direct_absorption_at_10_per_μm_eV": 5.53, "direct_absorption_at_589_nm_per_μm": 0, "efficiency_of_an_ideal_solar_cell_0.5_μm_thick_by_direct_absorption_percent": 0.0}, "ground_state": {"method": "r²SCAN", "program": "dft", "energy_above_hull_meV_per_atom": 45, "magnetic_order": "none"}, "notes_on_the_results": {"notes": ["Every transition is moved up by 0.51 eV, which makes the least direct gap 4.07 eV, as in HSE06. That is also its band gap.", "The transition across r²SCAN's least direct gap, at the zone-boundary point k = (0, 1, 0), is forbidden or nearly so: its Kane energy 2|p|²/m is under 0.01 eV. The first transition at that point whose mean Kane energy is 1 eV or more lies 0.91 eV higher.", "Direct absorption that is under 1 per μm, but can still matter in a thick piece, begins at the least direct gap of 4.07 eV.", "Some polarisation reaches 1 per μm at 4.39 eV, but from 4.46 to 4.73 eV none does, and only at 4.90 eV do they all. By axis, it is first reached at 4.39 eV along a, 4.73 eV along b and 4.87 eV along c. In between, the strongest absorption falls back to 0.50 per μm, at 4.69 eV.", "Up to 11 eV, the mean ε₂, smoothed by 0.1 eV, has a peak of 9.2 at 7.7 eV.", "A weaker band lies below the main absorption, and the onset at 1 per μm may be either's.", "The onsets share the error of HSE06's gap. In our tests on crystals other than halides to which it gave 4 to 6 eV, HSE06 missed 14 measured band gaps by 0.4 eV on average, nearly always too narrow, and 28 edges of absorption by as much, either way."]}, "run_times": {"this_property": ["HSE06 single point with band energies (12 atoms, 20 k-points, bands at 4 k-points): 14 s on 16 vCPUs (Intel Xeon).", "r²SCAN single point with independent-particle optics (12 atoms, 81 k-points, 94 bands, k·p interpolation between the k-points): 50 s on 4 vCPUs (Intel Xeon).", "r²SCAN single point with independent-particle optics (12 atoms, 81 k-points, 1 k-point for the optics, 28 empty bands): 17 s on 4 vCPUs (Intel Xeon).", "Together these used 8.2 vCPU-minutes."]}}